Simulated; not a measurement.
{"material": "amorphous SiO₂/largely crystalline HfO₂ with an oxide layer of 75% Dy and 25% Ge", "family": "dipole layers between amorphous silica and largely crystalline hafnia", "design": {"dopant": "Ge", "codopant": "Dy", "share": 75}, "added_cations_1e14_per_cm2": {"Dy": 5.44, "Ge": 1.81}, "method": "Learned potentials made this structure. NEP89 quenched the two films, and PET-MAD relaxed them, and then, with every mass set to 25 u, melted the middle of the stack at 5000 K, held it at 3200 K for 4.5 ps, cooled it to 1400 K in 9 ps and then to 100 K, and relaxed it. r²SCAN in our DFT code at 500 eV (PAW, Γ point, dipole correction) then relaxed it for up to 12 steps, towards 0.12 eV/Å. Atoms tagged 0 stayed where the potentials put them, and those tagged 2 moved as one body. The undoped stacks' and crystalline oxides' values were calculated beforehand in our DFT code, with the same PAW files. A threshold shift is the vacuum step of a blank, which is the same stack with a layer of HfO₂, less this stack's. The learned potential is poor for open 4f shells, so it melted Y in place of Dy, and only the DFT relaxation tells the two apart. There Dy is trivalent, with its 4f electrons held in the core, so their levels are left out of the gap.", "check_against_measurements": "This method missed its check: for six elements, differences between mean shifts were 0.32 V off, where 0.25 was allowed and predicting no change gives 0.44. That supports a large change's direction, and not its size. The other quantities are unchecked. Measured with Dy alone, in other stacks: about −0.25 V from a 1 nm cap, of which an unknown share reached the interface (Van Elshocht et al., Journal of Vacuum Science and Technology B 27, 209, 2009). No measured shift was compared for Ge.", "limits": "There is no silicon channel, gate metal or fixed charge, and the layer was put at the interface by hand. The potentials have no explicit long-range electrostatics. PET-MAD's energies favour large dipoles more than r²SCAN's do, so it probably exaggerates differences between layers. The slab's free faces can set its gap. The melt's height is fixed by an assumed volume for each oxide, which the added thickness mostly repeats.", "note": "This is one small glass. Its step scatters from glass to glass by 0.6 to 1.2 V, depending on the layer, so only the mean of many is a prediction. A state's shares are as our DFT code divides it among the atoms, and another division would give other shares.", "caution": "Some of these results are doubtful; see the notes after them.", "zero_of_the_shifts": "The blank only adds HfO₂ to HfO₂, which should shift nothing, yet its vacuum step lies 0.26 ± 0.05 V from that of the stack with no layer, for an unknown cause. So the zero of these shifts is unsure by about that much, and those from the blank were mostly more negative than the measured ones.", "threshold_shift_of_all_cells_V": {"mean": -0.312, "standard_error": 0.073, "cells": 125, "mean_from_the_stack_with_no_layer": -0.043}, "r2SCAN": {"vacuum_step_hafnia_less_silica_eV": -1.015, "slab_gap_eV": 4.321, "highest_filled_state_shares": {"Si": 0.0, "O": 0.96, "Hf": 0.03, "Ge": 0.01, "Dy": 0.0}, "lowest_empty_state_shares": {"Si": 0.0, "O": 0.4, "Hf": 0.59, "Ge": 0.0, "Dy": 0.0}, "threshold_shift_V": -0.817, "largest_force_left_eV_per_angstrom": 0.08, "dopants": {"Dy": {"effective_coordination_number": 6.0, "oxygen_bond_angstrom": 2.296, "share_of_its_oxygens_on_Si": 0.46, "share_of_its_oxygens_on_Hf": 0.54}, "Ge": {"effective_coordination_number": 4.34, "oxygen_bond_angstrom": 1.787, "share_of_its_oxygens_on_Si": 0.11, "share_of_its_oxygens_on_Hf": 0.78}}, "Si_O_Si_bridges": 42, "oxygens_on_one_Si": 12, "O_O_bonds": 0}, "structure_from_the_learned_potentials": {"cell_angstrom": [10.5, 10.5, 29.0], "elements": "Si O O O O Si O Si O O O O O O O O Si O O O O Si Si O Si Si Si Si O O O O O O O O O Si O O O Si Si O O O Si O Si Si Si Si O O Si O O O O O O O Si Si O O Si Si O Si O O Hf O O O Hf O O Hf O Hf Hf Hf O O O Hf Hf Hf O O O O O O O O O O O Hf O Hf Hf O O O Hf Hf O Hf O Hf O O O O O Hf Hf O O O O O Hf O O O O Hf Hf O Hf O O O O O O O Hf Hf O O Ge Dy O Dy Dy Dy O O O Dy O O O O Dy O O Ge O", "tags": "111110011001101000000000011101110111111111001001100110110110101100000001212111111121211212121212122122221121111111212222212221112212211122221222111111111111111111111", "positions_angstrom": [[1.508, 9.643, 11.307], [5.861, 4.088, 11.416], [6.886, 0.606, 15.068], [1.77, 8.095, 11.049], [4.216, 0.188, 10.365], [8.188, 0.898, 6.774], [1.486, 5.811, 5.126], [4.076, 0.582, 11.93], [8.935, 4.721, 13.249], [5.612, 6.841, 7.122], [10.018, 4.666, 8.385], [8.218, 3.514, 10.166], [10.31, 6.469, 11.72], [2.063, 1.444, 7.745], [8.741, 9.085, 10.334], [3.98, 1.221, 5.797], [5.26, 0.381, 6.368], [0.76, 6.857, 7.441], [5.217, 0.581, 7.968], [10.128, 4.132, 5.878], [8.543, 2.496, 7.101], [6.962, 6.324, 7.92], [1.515, 7.2, 6.035], [6.756, 0.891, 5.962], [4.861, 9.972, 9.076], [1.362, 6.497, 11.202], [9.368, 2.377, 10.492], [7.353, 2.148, 14.692], [9.312, 0.175, 5.8], [4.212, 2.18, 12.168], [7.752, 5.938, 11.343], [2.329, 5.777, 12.211], [3.102, 7.544, 6.248], [0.045, 9.906, 12.002], [6.377, 2.783, 13.594], [2.541, 10.474, 12.287], [6.251, 9.377, 9.691], [9.793, 3.35, 13.331], [1.595, 10.4, 9.905], [10.381, 1.767, 9.317], [6.518, 5.412, 9.201], [5.144, 3.42, 12.733], [1.259, 4.335, 5.839], [4.125, 8.691, 8.383], [1.469, 5.802, 9.73], [7.865, 5.227, 7.055], [2.407, 1.551, 6.115], [8.267, 9.891, 12.95], [8.906, 6.152, 12.468], [0.943, 5.465, 8.262], [9.067, 4.085, 7.134], [7.724, 9.152, 9.073], [8.86, 2.24, 14.122], [0.387, 9.993, 7.664], [8.963, 10.138, 11.545], [2.123, 2.936, 16.626], [1.448, 0.438, 5.419], [8.535, 1.078, 10.983], [0.908, 0.686, 17.851], [7.754, 7.709, 8.353], [10.194, 2.877, 11.814], [8.077, 10.421, 8.12], [7.095, 4.689, 10.543], [0.679, 10.332, 16.45], [0.643, 8.482, 5.482], [5.111, 9.277, 6.043], [0.287, 9.986, 6.041], [4.492, 8.036, 6.926], [2.027, 2.975, 5.381], [0.948, 0.635, 8.666], [1.867, 4.512, 7.342], [0.532, 3.647, 14.296], [8.622, 9.571, 22.336], [7.126, 2.952, 16.125], [4.741, 9.564, 23.822], [6.124, 2.717, 19.387], [10.104, 0.783, 19.684], [4.431, 1.959, 15.696], [4.536, 7.743, 14.382], [2.53, 6.055, 17.93], [6.085, 9.697, 19.889], [5.067, 7.938, 19.785], [0.787, 0.81, 23.433], [2.351, 9.442, 18.626], [7.507, 0.822, 22.053], [8.068, 4.61, 18.631], [9.739, 3.277, 17.566], [6.038, 0.817, 23.447], [0.583, 3.975, 16.254], [3.379, 6.055, 22.342], [1.302, 7.5, 18.719], [1.932, 9.557, 23.86], [6.225, 6.053, 19.754], [4.741, 6.059, 23.824], [3.635, 6.05, 20.125], [1.933, 6.055, 23.861], [9.781, 9.485, 16.401], [7.186, 6.071, 23.874], [1.936, 2.556, 23.86], [9.425, 6.033, 20.301], [4.791, 4.315, 21.859], [0.789, 7.808, 23.438], [4.787, 0.812, 21.861], [0.788, 4.308, 23.436], [2.37, 2.561, 18.568], [3.607, 9.431, 20.243], [4.744, 2.567, 23.816], [3.867, 4.204, 18.13], [7.772, 2.579, 18.097], [10.082, 7.863, 19.746], [8.759, 0.86, 18.181], [5.089, 0.874, 19.692], [0.84, 2.42, 19.852], [9.98, 4.184, 19.611], [10.034, 0.822, 21.849], [3.482, 0.788, 18.452], [10.038, 7.816, 21.854], [4.791, 7.807, 21.864], [9.991, 9.571, 23.807], [6.038, 4.317, 23.449], [8.624, 6.071, 22.342], [1.339, 5.801, 16.222], [7.509, 7.819, 22.056], [7.187, 2.569, 23.869], [7.184, 9.569, 23.866], [6.339, 5.756, 16.849], [4.95, 4.406, 19.822], [6.244, 0.79, 17.754], [2.26, 0.808, 22.045], [9.992, 6.066, 23.815], [8.876, 9.504, 20.109], [8.622, 2.572, 22.338], [3.377, 9.558, 22.343], [0.852, 9.658, 19.917], [5.193, 7.589, 16.392], [8.744, 7.358, 18.219], [10.036, 4.319, 21.853], [2.265, 7.806, 22.052], [7.509, 4.324, 22.058], [2.261, 4.307, 22.047], [8.8, 2.538, 20.147], [9.995, 2.567, 23.809], [6.04, 7.815, 23.451], [3.377, 2.559, 22.338], [4.617, 9.672, 16.102], [6.97, 8.434, 15.747], [7.334, 6.216, 18.281], [10.043, 8.904, 14.191], [3.832, 6.016, 16.246], [7.844, 9.414, 17.649], [2.946, 9.714, 14.542], [2.783, 6.268, 14.211], [1.259, 4.621, 18.66], [8.526, 7.347, 13.472], [1.561, 8.134, 14.03], [4.941, 4.068, 15.998], [0.896, 0.308, 14.925], [4.9, 10.254, 13.028], [4.417, 4.412, 13.8], [1.973, 9.309, 16.618], [6.498, 8.866, 13.746], [3.682, 2.657, 20.24], [3.798, 7.864, 18.098], [5.433, 0.692, 16.2], [6.312, 7.89, 18.155]]}, "structure_after_r2SCAN": {"cell_angstrom": [10.5, 10.5, 29.0], "elements": "Si O O O O Si O Si O O O O O O O O Si O O O O Si Si O Si Si Si Si O O O O O O O O O Si O O O Si Si O O O Si O Si Si Si Si O O Si O O O O O O O Si Si O O Si Si O Si O O Hf O O O Hf O O Hf O Hf Hf Hf O O O Hf Hf Hf O O O O O O O O O O O Hf O Hf Hf O O O Hf Hf O Hf O Hf O O O O O Hf Hf O O O O O Hf O O O O Hf Hf O Hf O O O O O O O Hf Hf O O Ge Dy O Dy Dy Dy O O O Dy O O O O Dy O O Ge O", "tags": "111110011001101000000000011101110111111111001001100110110110101100000001212111111121211212121212122122221121111111212222212221112212211122221222111111111111111111111", "positions_angstrom": [[1.623, 9.567, 11.264], [5.998, 3.934, 11.39], [7.1, 0.296, 14.849], [1.926, 8.023, 11.013], [4.199, 0.148, 10.351], [8.188, 0.898, 6.774], [1.486, 5.811, 5.126], [4.193, 0.39, 11.947], [9.167, 4.541, 13.274], [5.612, 6.841, 7.122], [10.018, 4.666, 8.385], [8.234, 3.358, 10.054], [10.489, 6.43, 11.838], [2.063, 1.444, 7.745], [8.816, 9.047, 10.272], [3.98, 1.221, 5.797], [5.26, 0.381, 6.368], [0.76, 6.857, 7.441], [5.217, 0.581, 7.968], [10.128, 4.132, 5.878], [8.543, 2.496, 7.101], [6.962, 6.324, 7.92], [1.515, 7.2, 6.035], [6.756, 0.891, 5.962], [4.861, 9.972, 9.076], [1.517, 6.426, 11.216], [9.406, 2.288, 10.45], [7.614, 1.835, 14.573], [9.312, 0.175, 5.8], [4.428, 1.961, 12.211], [7.982, 5.716, 11.286], [2.536, 5.629, 12.106], [3.102, 7.544, 6.248], [0.17, 9.765, 11.976], [6.585, 2.657, 13.628], [2.65, 10.33, 12.3], [6.267, 9.386, 9.684], [10.005, 3.156, 13.243], [1.615, 10.389, 9.897], [10.36, 1.726, 9.238], [6.564, 5.389, 9.213], [5.344, 3.218, 12.702], [1.259, 4.335, 5.839], [4.125, 8.691, 8.383], [1.48, 5.777, 9.722], [7.865, 5.227, 7.055], [2.407, 1.551, 6.115], [8.428, 9.635, 12.911], [9.064, 5.951, 12.468], [0.943, 5.465, 8.262], [9.067, 4.085, 7.134], [7.74, 9.151, 9.067], [9.082, 1.966, 13.917], [0.387, 9.993, 7.664], [9.092, 10.017, 11.536], [2.426, 2.388, 16.483], [1.448, 0.438, 5.419], [8.654, 0.988, 11.057], [1.299, 0.124, 17.766], [7.754, 7.709, 8.353], [10.33, 2.836, 11.673], [8.077, 10.421, 8.12], [7.186, 4.569, 10.479], [1.02, 9.786, 16.37], [0.643, 8.482, 5.482], [5.111, 9.277, 6.043], [0.287, 9.986, 6.041], [4.492, 8.036, 6.926], [2.027, 2.975, 5.381], [0.948, 0.635, 8.666], [1.867, 4.512, 7.342], [0.787, 3.332, 14.176], [9.084, 9.013, 22.202], [7.518, 2.531, 16.058], [5.203, 9.006, 23.689], [6.559, 2.175, 19.31], [10.535, 0.246, 19.563], [4.793, 1.626, 15.718], [4.752, 7.359, 14.31], [2.96, 5.533, 17.846], [6.534, 9.166, 19.715], [5.489, 7.402, 19.657], [1.249, 0.252, 23.299], [2.752, 8.923, 18.513], [7.969, 0.264, 21.919], [8.48, 4.088, 18.472], [10.148, 2.726, 17.467], [6.501, 0.259, 23.313], [0.941, 3.494, 16.16], [3.841, 5.497, 22.208], [1.729, 6.967, 18.618], [2.394, 8.999, 23.727], [6.632, 5.493, 19.588], [5.203, 5.501, 23.69], [4.056, 5.506, 19.978], [2.396, 5.496, 23.727], [10.122, 8.948, 16.323], [7.649, 5.513, 23.741], [2.398, 1.998, 23.726], [9.859, 5.48, 20.167], [5.253, 3.756, 21.725], [1.252, 7.25, 23.304], [5.25, 0.254, 21.727], [1.25, 3.749, 23.303], [2.792, 2.028, 18.403], [4.055, 8.918, 20.113], [5.206, 2.009, 23.682], [4.298, 3.674, 17.973], [8.179, 2.05, 17.988], [10.502, 7.309, 19.611], [9.162, 0.34, 18.084], [5.501, 0.329, 19.562], [1.283, 1.879, 19.71], [10.408, 3.638, 19.48], [10.496, 0.264, 21.716], [3.901, 0.25, 18.308], [10.501, 7.258, 21.72], [5.254, 7.249, 21.73], [10.454, 9.013, 23.674], [6.5, 3.759, 23.315], [9.087, 5.512, 22.208], [1.739, 5.302, 16.145], [7.972, 7.261, 21.922], [7.649, 2.01, 23.735], [7.646, 9.01, 23.732], [6.782, 5.324, 16.628], [5.373, 3.844, 19.683], [6.647, 0.296, 17.613], [2.723, 0.249, 21.911], [10.455, 5.507, 23.681], [9.305, 8.949, 19.966], [9.085, 2.013, 22.204], [3.839, 9.0, 22.21], [1.28, 9.112, 19.825], [5.531, 7.18, 16.289], [9.146, 6.822, 18.092], [10.498, 3.761, 21.719], [2.727, 7.248, 21.918], [7.971, 3.766, 21.924], [2.723, 3.749, 21.913], [9.242, 2.003, 20.029], [10.457, 2.009, 23.676], [6.502, 7.256, 23.317], [3.839, 2.001, 22.205], [4.925, 9.285, 15.932], [7.261, 8.141, 15.684], [7.741, 5.683, 18.11], [10.25, 8.548, 14.082], [4.217, 5.586, 16.172], [8.21, 8.906, 17.63], [3.201, 9.255, 14.42], [3.006, 5.875, 14.173], [1.679, 4.078, 18.523], [8.576, 7.104, 13.46], [1.75, 7.734, 13.933], [5.373, 3.706, 15.844], [1.181, -0.155, 14.871], [5.029, 9.943, 12.924], [4.579, 4.17, 13.753], [2.326, 8.776, 16.5], [6.69, 8.6, 13.706], [4.107, 2.114, 20.096], [4.204, 7.398, 17.989], [5.75, 0.291, 16.105], [6.698, 7.343, 18.035]]}, "notes_on_the_results": {"known_limit": "Where our DFT code holds a lanthanide's 4f shell in the core, it uses pslibrary's PAW files with an added f projector. That projector was set by agreement with VASP, so a repeat in VASP isn't wholly independent. "}, "run_times": ["melt and quench of 2 cells with the learned potential PET-MAD, 64 runs (165 atoms): 2,456 to 5,057 s each on 4 vCPUs (AMD EPYC, Intel Xeon).", "r²SCAN relaxation in our DFT code, 128 runs (165 atoms): 150 to 1,393 s each on 16 vCPUs (AMD EPYC, Intel Xeon).", "HSE06 single point in our DFT code, 3 runs (165 atoms): 461 to 1,679 s each on 16 vCPUs (AMD EPYC, Intel Xeon)."]}